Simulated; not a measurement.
{"formula": "Pb2MgWO6", "space_group": "Pnma", "property": "infrared spectrum", "method": {"name": "r²SCAN, from the harmonic vibrations at Γ and the Born charges", "program": "dft", "known_error": "In our tests of r²SCAN on 200 measured infrared and Raman lines of 41 crystals, half of the frequencies were within 1.6% and nine in ten within 7%, soft ones worst, but no intensity was compared with a measurement."}, "notes": ["By symmetry, the optical modes are 18Ag + 12B1g + 18B2g + 12B3g, seen in Raman spectra alone; 17B1u + 11B2u + 17B3u, seen in infrared spectra alone; and 12Au, seen in neither.", "Only a few kinds of bond are examined in naming a mode's motion, so it may also stretch others.", "The lines are at their harmonic, transverse frequencies. Stability away from Γ wasn't calculated. Intensities are areas, averaged over directions and for a mole of the formula as it's written. A relative one has the largest as 100, and is null where symmetry forbids the line. Brackets give the direction of the field that is absorbed. Only the main shares of the kinetic energy are given.", "The values leave out spin–orbit coupling.", "The remaining notes are on the crystal's structure and ground state.", "The gap in r²SCAN is typically 20 to 30% too narrow, by our tests."], "caution": "Some of these results are doubtful; see the notes after them.", "values": {"infrared_active_lines": 45, "strongest_line_cm-1": 238, "its_intensity_km_per_mol": 1727, "total_intensity_km_per_mol": 10540, "highest_polar_longitudinal_frequency_cm-1": 867, "lines": [{"frequency_cm-1": 34, "symmetry": "B3g", "relative_intensity": null, "raman_active": true, "kinetic_energy": "Pb 89%"}, {"frequency_cm-1": 42, "symmetry": "B3g", "relative_intensity": null, "raman_active": true, "kinetic_energy": "Pb 94%"}, {"frequency_cm-1": 44, "symmetry": "Au", "relative_intensity": null, "raman_active": false, "kinetic_energy": "Pb 98%"}, {"frequency_cm-1": 46, "symmetry": "B2u (∥ b)", "relative_intensity": 22, "raman_active": false, "kinetic_energy": "Pb 82%"}, {"frequency_cm-1": 47, "symmetry": "Ag", "relative_intensity": null, "raman_active": true, "kinetic_energy": "Pb 88%"}, {"frequency_cm-1": 48, "symmetry": "B1g", "relative_intensity": null, "raman_active": true, "kinetic_energy": "Pb 100%"}, {"frequency_cm-1": 49, "symmetry": "B2g", "relative_intensity": null, "raman_active": true, "kinetic_energy": "Pb 82%"}, {"frequency_cm-1": 53, "symmetry": "B1g", "relative_intensity": null, "raman_active": true, "kinetic_energy": "Pb 76%, O 21%"}, {"frequency_cm-1": 54, "symmetry": "B3u (∥ a)", "relative_intensity": 1, "raman_active": false, "kinetic_energy": "Pb 68%, W 23%"}, {"frequency_cm-1": 57, "symmetry": "B1u (∥ c)", "relative_intensity": 3, "raman_active": false, "kinetic_energy": "Pb 92%"}, {"frequency_cm-1": 58, "symmetry": "Au", "relative_intensity": null, "raman_active": false, "kinetic_energy": "Pb 95%"}, {"frequency_cm-1": 61, "symmetry": "Ag", "relative_intensity": null, "raman_active": true, "kinetic_energy": "Pb 86%"}, {"frequency_cm-1": 62, "symmetry": "B2u (∥ b)", "relative_intensity": 18, "raman_active": false, "kinetic_energy": "Pb 57%, W 25%, O 18%"}, {"frequency_cm-1": 67, "symmetry": "Ag", "relative_intensity": null, "raman_active": true, "kinetic_energy": "Pb 90%"}, {"frequency_cm-1": 67, "symmetry": "B2g", "relative_intensity": null, "raman_active": true, "kinetic_energy": "Pb 79%, W 17%"}, {"frequency_cm-1": 69, "symmetry": "Au", "relative_intensity": null, "raman_active": false, "kinetic_energy": "Pb 91%"}, {"frequency_cm-1": 76, "symmetry": "B1u (∥ c)", "relative_intensity": 3, "raman_active": false, "kinetic_energy": "Pb 84%"}, {"frequency_cm-1": 77, "symmetry": "B1g", "relative_intensity": null, "raman_active": true, "kinetic_energy": "Pb 91%"}, {"frequency_cm-1": 79, "symmetry": "B2g", "relative_intensity": null, "raman_active": true, "kinetic_energy": "Pb 87%"}, {"frequency_cm-1": 87, "symmetry": "B3g", "relative_intensity": null, "raman_active": true, "kinetic_energy": "Pb 85%"}, {"frequency_cm-1": 91, "symmetry": "B3u (∥ a)", "relative_intensity": 7, "raman_active": false, "kinetic_energy": "Pb 51%, W 34%"}, {"frequency_cm-1": 92, "symmetry": "B2u (∥ b)", "relative_intensity": 4, "raman_active": false, "kinetic_energy": "Pb 96%"}, {"frequency_cm-1": 95, "symmetry": "B1u (∥ c)", "relative_intensity": 16, "raman_active": false, "kinetic_energy": "O 46%, Pb 30%, W 22%"}, {"frequency_cm-1": 95, "symmetry": "B1g", "relative_intensity": null, "raman_active": true, "kinetic_energy": "O 75%, Pb 24%", "motion": "turns WO₆ groups"}, {"frequency_cm-1": 100, "symmetry": "B3g", "relative_intensity": null, "raman_active": true, "kinetic_energy": "O 94%", "motion": "turns WO₆ groups"}, {"frequency_cm-1": 108, "symmetry": "B2g", "relative_intensity": null, "raman_active": true, "kinetic_energy": "O 56%, W 37%"}, {"frequency_cm-1": 110, "symmetry": "B3u (∥ a)", "relative_intensity": 7, "raman_active": false, "kinetic_energy": "Pb 69%"}, {"frequency_cm-1": 112, "symmetry": "Ag", "relative_intensity": null, "raman_active": true, "kinetic_energy": "W 53%, O 26%, Pb 15%", "motion": "shifts WO₆ groups"}, {"frequency_cm-1": 114, "symmetry": "B3g", "relative_intensity": null, "raman_active": true, "kinetic_energy": "O 46%, W 41%", "motion": "shifts WO₆ groups"}, {"frequency_cm-1": 121, "symmetry": "Ag", "relative_intensity": null, "raman_active": true, "kinetic_energy": "W 58%, O 32%", "motion": "shifts WO₆ groups"}, {"frequency_cm-1": 123, "symmetry": "B3u (∥ a)", "relative_intensity": 3, "raman_active": false, "kinetic_energy": "O 37%, Pb 36%, W 26%"}, {"frequency_cm-1": 126, "symmetry": "Au", "relative_intensity": null, "raman_active": false, "kinetic_energy": "W 63%, O 20%", "motion": "shifts WO₆ groups"}, {"frequency_cm-1": 132, "symmetry": "B1u (∥ c)", "relative_intensity": 4, "raman_active": false, "kinetic_energy": "W 70%, O 19%", "motion": "shifts WO₆ groups"}, {"frequency_cm-1": 136, "symmetry": "B3g", "relative_intensity": null, "raman_active": true, "kinetic_energy": "O 68%", "motion": "turns WO₆ groups"}, {"frequency_cm-1": 141, "symmetry": "B1g", "relative_intensity": null, "raman_active": true, "kinetic_energy": "W 78%", "motion": "shifts WO₆ groups"}, {"frequency_cm-1": 142, "symmetry": "B2g", "relative_intensity": null, "raman_active": true, "kinetic_energy": "O 46%, W 44%"}, {"frequency_cm-1": 150, "symmetry": "B2u (∥ b)", "relative_intensity": 2, "raman_active": false, "kinetic_energy": "O 93%", "motion": "turns WO₆ groups"}, {"frequency_cm-1": 152, "symmetry": "B1u (∥ c)", "relative_intensity": 8, "raman_active": false, "kinetic_energy": "O 73%, Pb 20%", "motion": "turns WO₆ groups"}, {"frequency_cm-1": 157, "symmetry": "B2g", "relative_intensity": null, "raman_active": true, "kinetic_energy": "W 44%, Pb 27%, O 27%"}, {"frequency_cm-1": 170, "symmetry": "Au", "relative_intensity": null, "raman_active": false, "kinetic_energy": "O 94%", "motion": "turns WO₆ groups"}, {"frequency_cm-1": 175, "symmetry": "Ag", "relative_intensity": null, "raman_active": true, "kinetic_energy": "O 91%", "motion": "turns WO₆ groups"}, {"frequency_cm-1": 183, "symmetry": "B1g", "relative_intensity": null, "raman_active": true, "kinetic_energy": "O 99%", "motion": "turns WO₆ groups"}, {"frequency_cm-1": 187, "symmetry": "B3u (∥ a)", "relative_intensity": 1, "raman_active": false, "kinetic_energy": "O 77%", "motion": "turns WO₆ groups"}, {"frequency_cm-1": 229, "symmetry": "Au", "relative_intensity": null, "raman_active": false, "kinetic_energy": "O 100%", "motion": "turns WO₆ groups"}, {"frequency_cm-1": 230, "symmetry": "B2u (∥ b)", "relative_intensity": 13, "raman_active": false, "kinetic_energy": "O 91%", "motion": "turns WO₆ groups"}, {"frequency_cm-1": 233, "symmetry": "B3u (∥ a)", "relative_intensity": 15, "raman_active": false, "kinetic_energy": "O 88%", "motion": "bends WO₆ groups"}, {"frequency_cm-1": 235, "symmetry": "B2g", "relative_intensity": null, "raman_active": true, "kinetic_energy": "O 71%, Mg 19%", "motion": "bends WO₆ groups"}, {"frequency_cm-1": 238, "symmetry": "B1u (∥ c)", "relative_intensity": 100, "raman_active": false, "kinetic_energy": "O 50%, Mg 24%, W 22%"}, {"frequency_cm-1": 247, "symmetry": "Ag", "relative_intensity": null, "raman_active": true, "kinetic_energy": "O 62%, Mg 34%", "motion": "bends WO₆ groups"}, {"frequency_cm-1": 251, "symmetry": "B2u (∥ b)", "relative_intensity": 14, "raman_active": false, "kinetic_energy": "O 96%", "motion": "bends WO₆ groups"}, {"frequency_cm-1": 252, "symmetry": "B2g", "relative_intensity": null, "raman_active": true, "kinetic_energy": "Mg 50%, O 48%"}, {"frequency_cm-1": 255, "symmetry": "Ag", "relative_intensity": null, "raman_active": true, "kinetic_energy": "O 66%, W 25%", "motion": "bends WO₆ groups"}, {"frequency_cm-1": 261, "symmetry": "B3u (∥ a)", "relative_intensity": 23, "raman_active": false, "kinetic_energy": "Mg 65%, O 29%", "motion": "stretches Mg–O"}, {"frequency_cm-1": 264, "symmetry": "Ag", "relative_intensity": null, "raman_active": true, "kinetic_energy": "O 81%", "motion": "bends WO₆ groups"}, {"frequency_cm-1": 266, "symmetry": "B1u (∥ c)", "relative_intensity": 1, "raman_active": false, "kinetic_energy": "O 74%, Mg 21%", "motion": "bends WO₆ groups"}, {"frequency_cm-1": 267, "symmetry": "B3g", "relative_intensity": null, "raman_active": true, "kinetic_energy": "O 97%", "motion": "bends WO₆ groups"}, {"frequency_cm-1": 272, "symmetry": "B3u (∥ a)", "relative_intensity": 0, "raman_active": false, "kinetic_energy": "O 83%", "motion": "bends WO₆ groups"}, {"frequency_cm-1": 272, "symmetry": "Au", "relative_intensity": null, "raman_active": false, "kinetic_energy": "O 99%", "motion": "bends WO₆ groups"}, {"frequency_cm-1": 279, "symmetry": "B1u (∥ c)", "relative_intensity": 0, "raman_active": false, "kinetic_energy": "O 97%", "motion": "bends WO₆ groups"}, {"frequency_cm-1": 281, "symmetry": "Ag", "relative_intensity": null, "raman_active": true, "kinetic_energy": "O 51%, Mg 45%"}, {"frequency_cm-1": 287, "symmetry": "B2u (∥ b)", "relative_intensity": 82, "raman_active": false, "kinetic_energy": "O 74%, W 21%", "motion": "bends WO₆ groups"}, {"frequency_cm-1": 289, "symmetry": "B1g", "relative_intensity": null, "raman_active": true, "kinetic_energy": "O 84%, Mg 16%", "motion": "bends WO₆ groups"}, {"frequency_cm-1": 293, "symmetry": "B2g", "relative_intensity": null, "raman_active": true, "kinetic_energy": "O 64%, Mg 35%", "motion": "bends WO₆ groups"}, {"frequency_cm-1": 294, "symmetry": "B3u (∥ a)", "relative_intensity": 72, "raman_active": false, "kinetic_energy": "O 56%, Mg 26%, W 17%", "motion": "bends WO₆ groups"}, {"frequency_cm-1": 295, "symmetry": "B1u (∥ c)", "relative_intensity": 0, "raman_active": false, "kinetic_energy": "Mg 47%, O 41%"}, {"frequency_cm-1": 300, "symmetry": "B1g", "relative_intensity": null, "raman_active": true, "kinetic_energy": "Mg 55%, O 45%"}, {"frequency_cm-1": 306, "symmetry": "Au", "relative_intensity": null, "raman_active": false, "kinetic_energy": "O 60%, Mg 36%", "motion": "bends WO₆ groups"}, {"frequency_cm-1": 309, "symmetry": "B3g", "relative_intensity": null, "raman_active": true, "kinetic_energy": "O 65%, Mg 30%"}, {"frequency_cm-1": 312, "symmetry": "Ag", "relative_intensity": null, "raman_active": true, "kinetic_energy": "O 51%, Mg 45%"}, {"frequency_cm-1": 317, "symmetry": "B2g", "relative_intensity": null, "raman_active": true, "kinetic_energy": "Mg 46%, O 46%"}, {"frequency_cm-1": 322, "symmetry": "B1u (∥ c)", "relative_intensity": 9, "raman_active": false, "kinetic_energy": "Mg 76%, O 19%", "motion": "stretches Mg–O"}, {"frequency_cm-1": 323, "symmetry": "B3u (∥ a)", "relative_intensity": 2, "raman_active": false, "kinetic_energy": "O 49%, Mg 37%", "motion": "bends WO₆ groups"}, {"frequency_cm-1": 332, "symmetry": "B3u (∥ a)", "relative_intensity": 0, "raman_active": false, "kinetic_energy": "O 48%, Mg 42%"}, {"frequency_cm-1": 345, "symmetry": "B2u (∥ b)", "relative_intensity": 9, "raman_active": false, "kinetic_energy": "Mg 87%", "motion": "stretches Mg–O"}, {"frequency_cm-1": 347, "symmetry": "B2g", "relative_intensity": null, "raman_active": true, "kinetic_energy": "O 69%, Mg 23%", "motion": "bends WO₆ groups"}, {"frequency_cm-1": 348, "symmetry": "Au", "relative_intensity": null, "raman_active": false, "kinetic_energy": "Mg 49%, O 38%"}, {"frequency_cm-1": 355, "symmetry": "B3g", "relative_intensity": null, "raman_active": true, "kinetic_energy": "Mg 51%, O 34%"}, {"frequency_cm-1": 356, "symmetry": "Ag", "relative_intensity": null, "raman_active": true, "kinetic_energy": "O 49%, Mg 35%", "motion": "bends WO₆ groups"}, {"frequency_cm-1": 364, "symmetry": "B1u (∥ c)", "relative_intensity": 1, "raman_active": false, "kinetic_energy": "O 94%", "motion": "bends WO₆ groups"}, {"frequency_cm-1": 372, "symmetry": "B2g", "relative_intensity": null, "raman_active": true, "kinetic_energy": "O 87%", "motion": "bends WO₆ groups"}, {"frequency_cm-1": 379, "symmetry": "B1g", "relative_intensity": null, "raman_active": true, "kinetic_energy": "O 89%", "motion": "bends WO₆ groups"}, {"frequency_cm-1": 380, "symmetry": "B2u (∥ b)", "relative_intensity": 7, "raman_active": false, "kinetic_energy": "O 98%", "motion": "bends WO₆ groups"}, {"frequency_cm-1": 384, "symmetry": "Ag", "relative_intensity": null, "raman_active": true, "kinetic_energy": "O 98%", "motion": "bends WO₆ groups"}, {"frequency_cm-1": 388, "symmetry": "Au", "relative_intensity": null, "raman_active": false, "kinetic_energy": "O 99%", "motion": "bends WO₆ groups"}, {"frequency_cm-1": 396, "symmetry": "B3g", "relative_intensity": null, "raman_active": true, "kinetic_energy": "O 93%", "motion": "bends WO₆ groups"}, {"frequency_cm-1": 408, "symmetry": "B1g", "relative_intensity": null, "raman_active": true, "kinetic_energy": "O 98%", "motion": "bends WO₆ groups"}, {"frequency_cm-1": 415, "symmetry": "B2u (∥ b)", "relative_intensity": 0, "raman_active": false, "kinetic_energy": "O 100%", "motion": "bends WO₆ groups"}, {"frequency_cm-1": 421, "symmetry": "B1u (∥ c)", "relative_intensity": 0, "raman_active": false, "kinetic_energy": "O 86%", "motion": "bends WO₆ groups"}, {"frequency_cm-1": 448, "symmetry": "B3g", "relative_intensity": null, "raman_active": true, "kinetic_energy": "O 95%", "motion": "bends WO₆ groups"}, {"frequency_cm-1": 451, "symmetry": "B3u (∥ a)", "relative_intensity": 1, "raman_active": false, "kinetic_energy": "O 99%", "motion": "bends WO₆ groups"}, {"frequency_cm-1": 452, "symmetry": "B2g", "relative_intensity": null, "raman_active": true, "kinetic_energy": "O 92%", "motion": "bends WO₆ groups"}, {"frequency_cm-1": 463, "symmetry": "Au", "relative_intensity": null, "raman_active": false, "kinetic_energy": "O 92%", "motion": "bends WO₆ groups"}, {"frequency_cm-1": 468, "symmetry": "B1g", "relative_intensity": null, "raman_active": true, "kinetic_energy": "O 81%, Mg 15%", "motion": "bends WO₆ groups"}, {"frequency_cm-1": 477, "symmetry": "B3u (∥ a)", "relative_intensity": 0, "raman_active": false, "kinetic_energy": "O 96%", "motion": "stretches W–O antisymmetrically"}, {"frequency_cm-1": 483, "symmetry": "Ag", "relative_intensity": null, "raman_active": true, "kinetic_energy": "O 97%", "motion": "stretches W–O antisymmetrically"}, {"frequency_cm-1": 487, "symmetry": "B1u (∥ c)", "relative_intensity": 0, "raman_active": false, "kinetic_energy": "O 95%", "motion": "stretches W–O antisymmetrically"}, {"frequency_cm-1": 491, "symmetry": "B2g", "relative_intensity": null, "raman_active": true, "kinetic_energy": "O 96%", "motion": "stretches W–O antisymmetrically"}, {"frequency_cm-1": 521, "symmetry": "Ag", "relative_intensity": null, "raman_active": true, "kinetic_energy": "O 96%", "motion": "stretches W–O antisymmetrically"}, {"frequency_cm-1": 542, "symmetry": "B1u (∥ c)", "relative_intensity": 4, "raman_active": false, "kinetic_energy": "O 96%", "motion": "stretches W–O antisymmetrically"}, {"frequency_cm-1": 555, "symmetry": "B3u (∥ a)", "relative_intensity": 32, "raman_active": false, "kinetic_energy": "O 95%", "motion": "stretches W–O antisymmetrically"}, {"frequency_cm-1": 606, "symmetry": "B3g", "relative_intensity": null, "raman_active": true, "kinetic_energy": "O 96%", "motion": "stretches W–O antisymmetrically"}, {"frequency_cm-1": 610, "symmetry": "Ag", "relative_intensity": null, "raman_active": true, "kinetic_energy": "O 97%", "motion": "stretches W–O antisymmetrically"}, {"frequency_cm-1": 611, "symmetry": "Au", "relative_intensity": null, "raman_active": false, "kinetic_energy": "O 95%", "motion": "stretches W–O antisymmetrically"}, {"frequency_cm-1": 612, "symmetry": "B2u (∥ b)", "relative_intensity": 53, "raman_active": false, "kinetic_energy": "O 96%", "motion": "stretches W–O antisymmetrically"}, {"frequency_cm-1": 623, "symmetry": "B2g", "relative_intensity": null, "raman_active": true, "kinetic_energy": "O 99%", "motion": "stretches W–O antisymmetrically"}, {"frequency_cm-1": 625, "symmetry": "B1g", "relative_intensity": null, "raman_active": true, "kinetic_energy": "O 93%", "motion": "stretches W–O antisymmetrically"}, {"frequency_cm-1": 634, "symmetry": "B2g", "relative_intensity": null, "raman_active": true, "kinetic_energy": "O 92%", "motion": "stretches W–O antisymmetrically"}, {"frequency_cm-1": 681, "symmetry": "B1u (∥ c)", "relative_intensity": 37, "raman_active": false, "kinetic_energy": "O 95%", "motion": "stretches W–O antisymmetrically"}, {"frequency_cm-1": 687, "symmetry": "B3u (∥ a)", "relative_intensity": 0, "raman_active": false, "kinetic_energy": "O 98%", "motion": "stretches W–O antisymmetrically"}, {"frequency_cm-1": 708, "symmetry": "B2g", "relative_intensity": null, "raman_active": true, "kinetic_energy": "O 94%", "motion": "stretches W–O antisymmetrically"}, {"frequency_cm-1": 717, "symmetry": "Ag", "relative_intensity": null, "raman_active": true, "kinetic_energy": "O 95%", "motion": "stretches W–O antisymmetrically"}, {"frequency_cm-1": 730, "symmetry": "B3u (∥ a)", "relative_intensity": 9, "raman_active": false, "kinetic_energy": "O 96%", "motion": "stretches W–O antisymmetrically"}, {"frequency_cm-1": 754, "symmetry": "B1u (∥ c)", "relative_intensity": 5, "raman_active": false, "kinetic_energy": "O 96%", "motion": "stretches W–O"}, {"frequency_cm-1": 845, "symmetry": "B3u (∥ a)", "relative_intensity": 11, "raman_active": false, "kinetic_energy": "O 98%", "motion": "stretches W–O"}, {"frequency_cm-1": 852, "symmetry": "Ag", "relative_intensity": null, "raman_active": true, "kinetic_energy": "O 99%", "motion": "stretches W–O"}, {"frequency_cm-1": 853, "symmetry": "B2g", "relative_intensity": null, "raman_active": true, "kinetic_energy": "O 98%", "motion": "stretches W–O"}, {"frequency_cm-1": 859, "symmetry": "B1u (∥ c)", "relative_intensity": 6, "raman_active": false, "kinetic_energy": "O 97%", "motion": "stretches W–O"}]}, "structure": {"cell": {"a": 11.493, "b": 7.916, "c": 5.738}, "sites": [["Pb", "8d", 0.1473, 0.0067, 0.2093], ["Mg", "4c", 0.3789, 0.25, 0.2462], ["W", "4c", 0.1135, 0.25, 0.7434], ["O", "4c", 0.0026, 0.25, 0.9845], ["O", "4c", 0.01, 0.25, 0.5055], ["O", "4c", 0.2358, 0.25, 0.0275], ["O", "4c", 0.2501, 0.25, 0.5406], ["O", "8d", 0.1341, 0.0102, 0.7732]], "relaxed_in": "r²SCAN", "starting_structure": "a measured one from the Crystallography Open Database"}, "ground_state": {"method": "r²SCAN", "program": "dft", "energy_above_hull_meV_per_atom": 0, "magnetic_order": "none"}, "notes_on_the_results": {"notes": ["The second strongest line, at 287 cm⁻¹, is 82% as strong as the strongest, so a small error could make them change places.", "The Born charges, as means over directions and each element's atoms, are 3.48 for Pb, 2.88 for Mg, 6.18 for W and −2.67 for O. A line's dipole needn't follow from the mean Born charges, since their principal values run from −3.93 to −1.49 for O."]}, "run_times": {"this_property": ["r²SCAN DFPT Γ-point phonons, permittivity and Born charges with their ground state (40 atoms, 36 k-points, further k-points of its own for the field's response): 5.0 min on 16 vCPUs (Intel Xeon)."]}}